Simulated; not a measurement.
{"formula": "C12H8Cl2O9Pb2S2", "space_group": "P-1", "property": "refractive index and optical absorption", "method": {"name": "r²SCAN+rVV10 by independent particles, moved to HSE06's gap, without excitons, local fields, phonons or spin–orbit coupling", "program": "dft", "known_error": "In our tests on 54 crystals with direct gaps over 1.2 eV, it missed the refractive index measured below the gap by 3% on average, while Abbe numbers were about a quarter too high, and absorption near the edge was often only half the measured."}, "notes": ["Local fields would lower the index and the absorption most for light polarised perpendicular to its layers. In our tests on four layered semiconductors, that index less the one within the layers was 0.2 to 0.6 too high, so a large birefringence may be half the real one, and a small one many times too small or of the wrong sign. If p, d or f levels of Pb form a band edge, spin–orbit coupling mixes them, which can brighten a weak or forbidden transition, though not one that parity forbids, and can shrink the spread between polarisations.", "The onsets share the error of HSE06's gap. In our tests on ten halides of Tl or Pb, HSE06 without spin–orbit coupling missed the measured gap by 0.3 eV on average, either way.", "In our tests on five halides of Tl or Pb, HSE06's gap with the coupling was 0.4 to 1.0 eV narrower than the measured one.", "Coordinates of k are in the reciprocal axes of the conventional cell.", "The remaining notes are on the crystal's structure and ground state.", "The gap in r²SCAN+rVV10 is typically 20 to 30% too narrow, by our tests.", "With spin–orbit coupling a gap in r²SCAN+rVV10 is usually too narrow, so it needn't be nearer the real one than the gap without."], "caution": "Some of these results are doubtful; see the notes after them.", "values": {"refractive_index_at_long_wavelengths": 1.87, "electronic_permittivity": 3.48, "refractive_index_at_589_nm": 1.92, "refractive_index_at_589_nm_by_polarisation": {"at 36° from a": 1.71, "at 51° from b": 1.94, "at 19° from c": 2.09}, "birefringence_at_long_wavelengths": 0.337, "birefringence_at_589_nm": 0.386, "abbe_number": 21, "onset_of_direct_absorption_at_1_per_μm_eV": 4.08, "onset_above_band_gap_eV": 0.05, "onset_of_direct_absorption_at_10_per_μm_eV": 4.16, "direct_absorption_at_589_nm_per_μm": 0, "efficiency_of_an_ideal_solar_cell_0.5_μm_thick_by_direct_absorption_percent": 0.0}, "structure": {"cell": {"a": 7.096, "b": 10.47, "c": 12.307, "alpha": 93.69, "beta": 89.66, "gamma": 110.59}, "sites": [["Pb", "2i", 0.1793, 0.4002, 0.4603], ["Pb", "2i", 0.1998, 0.9329, 0.4284], ["H", "2i", 0.0975, 0.6672, 0.2128], ["H", "2i", 0.0766, 0.4003, 0.9659], ["H", "2i", 0.127, 0.2624, 0.0797], ["H", "2i", 0.2224, 0.2577, 0.269], ["H", "2i", 0.3909, 0.5985, 0.2841], ["H", "2i", 0.3986, 0.0946, 0.8853], ["H", "2i", 0.4942, 0.4909, 0.2745], ["H", "2i", 0.4934, 0.763, 0.8386], ["C", "2i", 0.0301, 0.1849, 0.1295], ["C", "2i", 0.0327, 0.426, 0.7981], ["C", "2i", 0.0351, 0.9162, 0.6947], ["C", "2i", 0.0828, 0.1831, 0.2374], ["C", "2i", 0.0989, 0.5063, 0.709], ["C", "2i", 0.13, 0.4642, 0.8984], ["C", "2i", 0.1442, 0.9142, 0.9142], ["C", "2i", 0.2079, 0.0166, 0.7433], ["C", "2i", 0.2641, 0.0161, 0.8514], ["C", "2i", 0.2694, 0.6271, 0.7264], ["C", "2i", 0.2948, 0.5857, 0.9133], ["C", "2i", 0.3654, 0.6685, 0.8279], ["O", "2i", 0.0163, 0.0839, 0.4096], ["O", "2i", 0.0071, 0.469, 0.6122], ["O", "2i", 0.2236, 0.2225, 0.6324], ["O", "2i", 0.2118, 0.7542, 0.5619], ["O", "2i", 0.3664, 0.501, 0.2903], ["O", "2i", 0.4121, 0.0782, 0.5667], ["O", "2i", 0.4333, 0.6237, 0.5394], ["O", "2i", 0.4575, 0.1616, 0.347], ["O", "2i", 0.4681, 0.7712, 0.2732], ["S", "2i", 0.3521, 0.1477, 0.6635], ["S", "2i", 0.3728, 0.7198, 0.6134], ["Cl", "2i", 0.2114, 0.9122, 0.0496], ["Cl", "2i", 0.4131, 0.6332, 0.0398]], "relaxed_in": "r²SCAN+rVV10", "starting_structure": "a measured one from the Crystallography Open Database"}, "ground_state": {"method": "r²SCAN+rVV10", "program": "dft", "energy_above_hull_meV_per_atom": 245, "magnetic_order": "none"}, "notes_on_the_results": {"notes": ["Every transition is moved up by 0.73 eV, which makes the least direct gap 4.03 eV, as in HSE06. That is also its band gap.", "The transition across r²SCAN+rVV10's least direct gap, at the zone-boundary point k = (0.5, 0, 0), is forbidden or nearly so: its Kane energy 2|p|²/m is under 0.01 eV. The first transition at that point whose mean Kane energy is 1 eV or more lies 0.77 eV higher.", "Some polarisation reaches 1 per μm at 4.06 eV, and at 4.38 eV all of them do, a spread of 0.32 eV. The first polarisation lies at 39° from b and the last at 36° from a, 81° apart.", "Up to 11 eV, the mean ε₂, smoothed by 0.1 eV, has peaks of 3.5 at 5.6 eV, 2.6 at 6.3 eV and 2.4 at 8.3 eV.", "Spin–orbit coupling, which is left out, narrows the least direct gap by 0.23 eV, and may move the onsets by as much.", "The remaining notes are on the crystal's structure and ground state.", "Its volume ends 5% smaller than in the measured structure from which it began. The calculation leaves out thermal and zero-point expansion.", "The ground state's band edges weren't searched for again with spin–orbit coupling, so its gap with that may be too wide."]}, "run_times": {"this_property": ["HSE06 single point with band energies (70 atoms, 8 k-points, bands at 4 k-points): 1.7 min on 32 vCPUs (Intel Xeon).", "r²SCAN+rVV10 single point with independent-particle optics (70 atoms, 24 k-points, 12-point k-mesh for the optics, 355 bands, k·p interpolation between the k-points): 3.1 min on 16 vCPUs (Intel Xeon).", "r²SCAN+rVV10 single point with independent-particle optics (70 atoms, 24 k-points, 1 k-point for the optics, 104 empty bands): 85 s on 16 vCPUs (Intel Xeon).", "Together these used 2.1 vCPU-hours."]}}